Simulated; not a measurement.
{"formula": "Sr2CaWO6", "space_group": "Pmmn", "property": "spin–orbit splittings at the band edges", "method": {"name": "r²SCAN with spin–orbit coupling", "program": "dft", "known_error": "In our tests on 11 semiconductors with no atom heavier than tellurium, r²SCAN's split-off energies were typically 5% under the measured ones (in Carrier and Wei, arXiv:cond-mat/0403409), while its gaps are usually too narrow, and its spin splittings have had only one test against measurement (Sakano et al., arXiv:1205.3005)."}, "notes": ["The bands, and so the gap, were made self-consistent with spin–orbit coupling, with no atom moved.", "The crystal has an inversion, which with time reversal keeps every level twofold, so no band's spins are split.", "Coordinates of k are in the reciprocal axes of the conventional cell.", "The remaining notes are on the crystal's structure and ground state.", "A real form can lie above another if it is made at high pressure or temperature. DFT can also misrank two forms, as r²SCAN puts rutile above anatase, and hcp Co above bcc.", "In a wide-gap oxide of Ti, V, Nb, Ta, Mo or W, the gap in r²SCAN is typically 0 to 15% below the measured edge of absorption, by our tests."], "structure": {"origin_choice": 2, "cell": {"a": 5.78, "b": 8.243, "c": 5.98}, "sites": [["Sr", "4e", 0.25, 0.0115, 0.2105], ["Ca", "2a", 0.25, 0.25, 0.731], ["W", "2b", 0.25, 0.75, 0.7589], ["O", "4e", 0.25, 0.5186, 0.7777], ["O", "4f", 0.5089, 0.25, 0.4519], ["O", "4f", 0.5191, 0.25, 0.0019]], "relaxed_in": "r²SCAN", "starting_structure": "a calculated one from the Materials Project"}, "values": {"r²SCAN_gap_without_the_coupling_eV": 3.31, "r²SCAN_gap_with_the_coupling_eV": 3.29, "valence_top_at": "Γ", "conduction_bottom_at": "near k = (0.46, 0, 0.5)", "valence_spin_splitting_meV": 0, "valence_spin_splitting_coefficient_α_eV_Å": 0, "conduction_spin_splitting_meV": 0, "conduction_spin_splitting_coefficient_α_eV_Å": 0}, "measured": ["Measured on Sr2CaWO6 (double perovskite, P21/c): band gap 3.51 eV (powder, optical gap quoted from earlier work)."], "ground_state": {"method": "r²SCAN", "program": "dft", "energy_above_hull_meV_per_atom": 65, "magnetic_order": "none"}, "notes_on_the_results": {"notes": ["Without the coupling, neither edge is a threefold level that lies clear of the other bands, so no split-off energy is given.", "The remaining notes are on the crystal's structure and ground state.", "The crystal's relaxation began in space group Pmm2 with 20 atoms in the primitive cell, and ended within 0.03 Å of the higher symmetry of space group Pmmn.", "The crystal lies 65 meV per atom above another structure of this formula, a measured one (COD 2104688) in space group P2_1/c."]}, "run_times": {"this_property": ["r²SCAN+SOC single point with band energies (20 atoms, 36 k-points, with a search for the band edges over many further k-points): 34 s on 16 vCPUs (AMD EPYC)."]}}